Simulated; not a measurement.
{"formula": "Ta2IrS6", "space_group": "C2/m", "property": "plasma frequency and Fermi velocity", "method": {"name": "r²SCAN+rVV10", "program": "The DFT code and BoltzTraP2 26.3.1", "known_error": "In our tests on 28 metals, its plasma frequencies missed the measured ones by 13% in the median and were mostly too high, most of all in the magnets Fe and FeSn, at 1.7 and 2.6 times the measured."}, "notes": ["BoltzTraP2 interpolated the bands from 908 irreducible k-points. The sums over the Fermi surface are at 300 K, without spin–orbit coupling. The plasma frequency is Drude's, unscreened. All electrons are taken to have one mean free path λ, which isn't calculated. Correlations that make electrons heavier are left out."], "caution": "Some of these results are doubtful; see the notes after them.", "values": {"plasma_frequency_eV": 2.42, "rms_fermi_velocity_1e5_m_per_s": 4.15, "resistivity_times_mean_free_path_1e-16_ohm_m2": 37.3, "lowest_plasma_frequency_eV": 0.31, "highest_plasma_frequency_eV": 4.14, "resistivity_times_mean_free_path_along_best_axis_1e-16_ohm_m2": 13.1, "resistivity_times_mean_free_path_along_worst_axis_1e-16_ohm_m2": null}, "structure": {"cell": {"a": 12.05, "b": 3.205, "c": 9.994, "beta": 116.5}, "sites": [["Ir", "2a", 0, 0, 0], ["Ta", "4i", 0.3172, 0, 0.7077], ["S", "4i", 0.0096, 0, 0.2371], ["S", "4i", 0.2149, 0, 0.1248], ["S", "4i", 0.3392, 0, 0.4598]], "relaxed_in": "r²SCAN+rVV10", "starting_structure": "a calculated one from the Alexandria database"}, "ground_state": {"method": "r²SCAN+rVV10", "program": "dft", "energy_above_hull_meV_per_atom": 93, "magnetic_order": "none"}, "notes_on_the_results": {"notes": ["The plasma frequency is 4.14 eV along b, 0.62 at 18° from the normal to the ab plane and 0.31 at 18° from a, with a root mean square of 2.42. On their own k-mesh, these sums have 0.25 states per eV and atom at the Fermi level.", "The resistivity times λ is 13.1 × 10⁻¹⁶ Ω m² along b, 291 at 14° from the normal to the ab plane and 1900 at 14° from a, with a harmonic mean of 37.3. A product of over 999 isn't given as a value, since it is only rough, and the k-mesh's noise can make it far too low.", "Its free electrons move almost only along one direction. Such a metal often opens a gap by a Peierls distortion, which needs a larger cell or less symmetry than the relaxation allows."]}, "run_times": {"this_property": ["r²SCAN+rVV10 single point with band energies, 5 runs (9 atoms, 288 k-points): from 8 s (bands at 125 k-points) to 24 s (bands at 908 k-points) on 16 vCPUs (Intel Xeon), summing to 79 s.", "BoltzTraP2, band interpolation and Boltzmann transport, 3 runs (9 atoms, 3 bands): from 2 s (125 irreducible k-points) to 4 s (908 irreducible k-points) on 4 vCPUs (AMD EPYC), summing to 9 s.", "Together these used 22 vCPU-minutes."]}}